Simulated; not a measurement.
{"formula": "Sr2Ni2ZrS5", "space_group": "C2/m", "property": "band gap", "method": {"name": "HSE06, without phonons or spin–orbit coupling", "program": "dft", "known_error": "In our tests on 44 magnetic insulators of 3d metals, HSE06 missed the measured gap, mostly an edge of absorption, by 0.7 eV on average, and was usually too wide."}, "notes": ["Whether the gap is direct is judged in the zone of the magnetic cell, which is twice as large as the crystal's primitive cell and folds its bands.", "HSE06 can open a false gap in a magnetic chalcogenide, pnictide or intermetallic compound of V, Cr, Fe, Co or Ni that is really a metal, or make a real gap far too wide: in one of our tests three times the measured one.", "The remaining notes are on the crystal's structure and ground state.", "Without a U, r²SCAN can turn an insulating sulfide or selenide with moments into a metal, as r²SCAN did GaV₄S₈ in our tests, though most such metals had no gap in HSE06 either.", "r²SCAN can give a metal moments that are too large, or that the real one lacks, and can choose the wrong order."], "caution": "The crystal's structure or ground state is in some doubt; see the notes after the results.", "structure": {"cell": {"a": 13.049, "b": 3.845, "c": 8.736, "beta": 114.27}, "sites": [["Sr", "4i", 0.1762, 0, 0.6956], ["Ni", "4i", 0.448, 0, 0.7198], ["Zr", "2a", 0, 0, 0], ["S", "2d", 0, 0.5, 0.5], ["S", "4i", 0.1497, 0, 0.3096], ["S", "4i", 0.3838, 0, 0.0623]], "relaxed_in": "r²SCAN", "starting_structure": "a calculated one, made by putting other elements into a structure from the Materials Project or the Crystallography Open Database and relaxing it with the learned potential PET-OMat"}, "values": {"band_gap_eV": 0.1, "gap_type": "indirect", "least_direct_gap_eV": 0.34, "sizes_of_the_largest_moments_within_atomic_spheres_μB": {"Ni": 0.91}}, "ground_state": {"method": "r²SCAN", "program": "dft", "energy_above_hull_meV_per_atom": 48, "band_gap_eV": 0.0, "magnetic_order": "antiferromagnetic"}, "notes_on_the_results": {"notes": ["The remaining notes are on the crystal's structure and ground state.", "Against the structure on which the magnetic orders were first compared, the lowest one's relaxation strains the crystal by up to 1.4% and shifts atoms by up to 0.04 Å."]}, "run_times": {"this_property": ["HSE06 single point with band energies, 2 runs (20 atoms, 54 k-points, spin-polarised): 77 s (bands at 5 k-points) and 84 s (bands at 6 k-points) on 32 vCPUs (AMD EPYC).", "PBEsol+U single point, 2 runs (20 atoms, 12 k-points, spin-polarised): 8 to 13 s each on 4 vCPUs (AMD EPYC).", "PBEsol+U search for the lowest filling of the orbitals (20 atoms, 12 k-points, spin-polarised, light settings): 70 s on 4 vCPUs (AMD EPYC).", "HSE06 single point with band energies (20 atoms, 54 k-points, bands at 6 k-points, spin-polarised): 11 min on 32 vCPUs (AMD EPYC).", "Together these used 7.6 vCPU-hours."]}}